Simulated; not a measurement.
{"formula": "Cu3Ni3S8", "space_group": "R-3m", "property": "plasma frequency and Fermi velocity", "method": {"name": "r²SCAN", "program": "The DFT code and BoltzTraP2 26.3.1", "known_error": "In our tests on 28 metals, its plasma frequencies missed the measured ones by 13% in the median and were mostly too high, most of all in the magnets Fe and FeSn, at 1.7 and 2.6 times the measured."}, "notes": ["BoltzTraP2 interpolated the bands from 288 irreducible k-points. The sums over the Fermi surface are at 300 K, without spin–orbit coupling. The plasma frequency is Drude's, unscreened. All electrons are taken to have one mean free path λ, which isn't calculated. Correlations that make electrons heavier are left out.", "These are the figures of the magnetic order that is given, and can change much with that order.", "The remaining notes are on the crystal's structure and ground state.", "Without a U, r²SCAN can turn an insulating sulfide or selenide with moments into a metal, as r²SCAN did GaV₄S₈ in our tests, though most such metals had no gap in HSE06 either."], "caution": "The crystal's structure or ground state is in some doubt; see the notes after the results.", "values": {"plasma_frequency_eV": 2.78, "rms_fermi_velocity_1e5_m_per_s": 3.02, "resistivity_times_mean_free_path_1e-16_ohm_m2": 21.0, "lowest_plasma_frequency_eV": 2.55, "highest_plasma_frequency_eV": 2.89, "resistivity_times_mean_free_path_along_best_axis_1e-16_ohm_m2": 19.3, "resistivity_times_mean_free_path_along_worst_axis_1e-16_ohm_m2": 25.4, "spin_polarisation_of_current_percent": 49}, "structure": {"cell": {"a": 6.779, "c": 16.611}, "sites": [["Cu", "3a", 0, 0, 0], ["Cu", "6c", 0, 0, 0.3767], ["Ni", "9d", 0.5, 0, 0.5], ["S", "6c", 0, 0, 0.2398], ["S", "18h", 0.1544, 0.8456, 0.0898]], "relaxed_in": "r²SCAN", "starting_structure": "a calculated one from the Alexandria database"}, "ground_state": {"method": "r²SCAN", "program": "dft", "energy_above_hull_meV_per_atom": 47, "magnetic_order": "ferromagnetic"}, "notes_on_the_results": {"notes": ["The plasma frequency is 2.89 eV in the ab plane and 2.55 along c, with a root mean square of 2.78.", "The resistivity times λ is 19.3 × 10⁻¹⁶ Ω m² in the ab plane and 25.4 along c, with a harmonic mean of 21.0.", "The mean plasma frequency is 2.40 eV for the majority spin and 1.41 eV for the minority spin, which add in squares. In these sums the two spins have 0.38 and 0.14 states per eV and atom, with root-mean-square velocities of 3.03 and 2.98 × 10⁵ m/s. With one relaxation time, the current's spin polarisation is 49%, in favour of the majority spin.", "The remaining notes are on the crystal's structure and ground state.", "DFT often gives a metal weak moments that the real one lacks, so this one's may not be real."]}, "run_times": {"this_property": ["r²SCAN single point with band energies, 5 runs (14 atoms, 8×8×8 k-mesh, spin-polarised): from 22 s (bands at 44 k-points) to 58 s (bands at 320 k-points) on 16 vCPUs (AMD EPYC), summing to 3.5 min.", "BoltzTraP2, band interpolation and Boltzmann transport, 3 runs (14 atoms, 17 bands): from 5 s (44 irreducible k-points) to 6 s (288 irreducible k-points) on 4 vCPUs (AMD EPYC), summing to 16 s.", "Together these used 57 vCPU-minutes."]}}